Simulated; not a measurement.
{"step": "SiH2CH3* → SiHCH3* + H*", "face": "CoSi₂(110)", "about": "Part of a network of reactions for the thermal atomic layer deposition of CoSi2 on itself. The slab was cut from the crystal at rev-vdW-DF2's lattice (a = 5.349 Å), and is 7.6 Å thick, with its lowest 60% of atoms held and Co and Si outermost. In rev-vdW-DF2 its surface energy is 16% above that of the lowest face that was tried, (111), at chemical potentials midway between those of the film's equilibria with its two neighbouring solids. In rev-vdW-DF2's tests of this slab with Cl, CO and an adatom, a finer k-mesh than the energies' moved an energy of adsorption by up to 0.03 eV (1.8%), a wider cell (where the site was the same) by 0.02 eV (1.3%), and more held layers by 0.03 eV (1.8%), where the percentages are of those energies' mean size.", "method": "Plane-wave PAW DFT in our DFT code. rev-vdW-DF2 made the structures and vibrations, from starts that learned potentials proposed, and r²SCAN+rVV10, optB88-vdW and RPBE are single points on those structures. optB88-vdW is close kin to rev-vdW-DF2, so their agreement shows little, and RPBE has no dispersion, so it binds large fragments too weakly. A star marks what is adsorbed. Each fragment is alone in its cell on a clean face, where a film that grows is crowded and rough. Energies are electronic, with no zero-point energy unless they say so. The slab is Co30Si60, with its lowest 54 atoms held, in a cell of 1.21 nm² by 25 Å, with a dipole correction. Its k-mesh is 2×2 shifted for structures and 3×3 shifted for energies, which are extrapolated from a Gaussian smearing of 0.2 eV. Each energy had a search for lower electronic states. rev-vdW-DF2's also tested for a magnet, and the other methods have spin only where it found one. Wavenumbers are with the slab held still, so by the reduced mass the stretch of a bond to one of its atoms is too low, by up to about half where that atom is much the lighter. Reactants and products are each at their lowest found, and apart, from runs that aren't among those timed here. Atoms count as bonded within 1.22 times the sum of their covalent radii plus 0.1 Å, and hollows of different stacking aren't told apart.", "search": "The learned potential PET-MAD began 18 scans and 40 guesses with the bonds half made, and refined the lowest, which it also tried at 24 other places. Another learned potential climbed from 32 copies of the lowest tops. DFT tried 2 of the lowest paths, and a lower one may exist. Moves between sites and conformers are taken to be faster than the step. One calculator jumped between all these structures, which is the likely cause of any warning on its trajectory's energy.", "known_errors": ["Against 15 barriers of small molecules on Ru, Rh, Ir and NiAl, derived from measurements (three are those of functionals that match molecular beams, one of them RPBE), the mean absolute error was 0.41 eV (46% of the mean size) in rev-vdW-DF2, 0.50 (55%) in r²SCAN+rVV10, 0.35 (39%) in optB88-vdW and 0.16 (18%) in RPBE. On average rev-vdW-DF2 put the 7 from the gas 0.56 eV (77%) too low, the 5 splittings on the surface 0.29 eV (31%) too low and the 3 recombinations 0.28 eV (22%) too high. In rev-vdW-DF2, 29 differences between them of over 0.2 eV (0.87 on average) were 58% off, and 86% had the right sign. So rev-vdW-DF2 missed our pass mark (0.2 eV and 25%, with differences under 50% off and 85% right in sign). RPBE met it. Trends between faces are barely tested. No measured case had a halogen, a precursor or a large ligand, or was on Mo or a silicide.", "A random 162 steps were searched again on PET-MAD alone, about three times as hard and from another seed. In rev-vdW-DF2 its top was over 0.1 eV lower (about 14% of a typical barrier) in 24, and that much higher in 11. Only 10 of the lower ones were converged saddles that lead to the products, and those were at most 0.5 eV lower.", "As a test of the program alone, VASP made r²SCAN+rVV10 single points on the same structures for 1099 steps of smaller fragments without spin. Its barriers differed from our DFT code's by a mean 0.004 eV (0.6% of their mean size), and by at most 0.03."], "outcome": "The top is a saddle that was converged on DFT's forces, with a negative curvature along its mode. DFT relaxations from its two sides gave the structures before and after it. Those could stop at 0.05 eV/Å, so either may be a shelf and no true minimum.", "top_above_the_reactants_eV": {"rev-vdW-DF2": 0.17, "r²SCAN+rVV10": 0.2, "optB88-vdW": 0.18, "RPBE": 0.18, "range": "0.03 eV, 16% of their mean size (0.03 eV without RPBE)"}, "reaction_energy_eV": {"rev-vdW-DF2": 0.0, "r²SCAN+rVV10": -0.15, "optB88-vdW": 0.12, "RPBE": 0.02, "range": "0.27 eV, of values near zero (0.27 eV without RPBE)", "signs": "differ"}, "rates": {"about": "By transition-state theory, at kT/h over the highest in free energy of the top and the two sides, with no tunnelling, diffusion or count of equivalent paths. Where two fragments meet, a constant is per site, and is to be multiplied by both coverages. The adsorbate's atoms vibrate harmonically on a rigid slab, with imaginary modes and those under 50 cm⁻¹ raised to that, which understates the entropy of what is loosely bound.", "°C": [200, 300, 400], "forward": {"rev-vdW-DF2_zero_point_change_to_the_top_eV": -0.07, "rev-vdW-DF2_prefactor_over_the_top_at_300_°C_per_s": "1.2e+13", "log10_rate_constant_per_s": {"rev-vdW-DF2": [11.9, 12.2, 12.4], "r²SCAN+rVV10": [11.6, 11.9, 12.2], "optB88-vdW": [11.8, 12.1, 12.3], "RPBE": [11.8, 12.1, 12.3], "range": [0.3, 0.3, 0.2], "range_without_RPBE": [0.3, 0.3, 0.2]}}, "backward": {"rev-vdW-DF2_zero_point_change_to_the_top_eV": -0.02, "rev-vdW-DF2_prefactor_over_the_top_at_300_°C_per_s": "1.5e+13", "log10_rate_constant_per_s": {"rev-vdW-DF2": [11.5, 11.9, 12.1], "r²SCAN+rVV10": [9.6, 10.3, 10.8], "optB88-vdW": [12.7, 12.8, 12.9], "RPBE": [11.7, 12.0, 12.2], "range": [3.1, 2.5, 2.1], "range_without_RPBE": [3.1, 2.5, 2.1]}}}, "in_rev-vdW-DF2": {"apart": {"SiH2CH3*": "Si to 1 Co and 1 Si; H to 1 Co", "SiHCH3*": "Si to 1 Co and 2 Si; H to 1 Co", "H*": "H to 1 Co and 1 Si"}, "along_the_path": {"before": {"eV_against_the_top_on_the_structures_mesh": -0.17, "parting_Si5–H6_Å": 1.68, "bonded": "Si to 1 Co and 1 Si; H to 1 Co"}, "top": {"eV_against_the_top_on_the_structures_mesh": 0.0, "parting_Si5–H6_Å": 2.31, "bonded": "Si to 1 Co and 1 Si; H to 1 Co"}, "after": {"eV_against_the_top_on_the_structures_mesh": -0.04, "parting_Si5–H6_Å": 2.77, "bonded": "Si to 1 Co and 1 Si; H to 1 Co and 1 Si"}}, "at_the_top": {"bonds_to_the_slab_Å": {"Si5–Co(s)": [2.27], "Si5–Si(s)": [2.35], "H6–Co(s)": [1.53]}, "own_bonds_Å": {"C1–H2": 1.1, "C1–H3": 1.1, "C1–H4": 1.1, "C1–Si5": 1.88, "Si5–H7": 1.5}, "bader_charge_e": 0.09, "bader_charges_e": {"C1": -0.72, "H2": 0.02, "H3": 0.02, "H4": 0.03, "Si5": 1.59, "H6": -0.2, "H7": -0.66}, "work_function_eV": {"clean": 5.09, "with_it": 4.74}, "d_band_centre_of_the_bonded_atoms_when_clean_eV": -1.17, "largest_move_of_a_slab_atom_Å": 0.15, "wavenumbers_cm-1": "414i 58 103 156 182 205 316 408 516 649 694 739 872 1227 1397 1399 1798 2113 2938 3011 3029", "structure_Å": "C1 0.00 0.00 3.41; H2 0.12 0.88 4.06; H3 1.00 -0.34 3.10; H4 -0.48 -0.80 3.99; Si5 -1.05 0.45 1.92; H6 0.45 2.12 1.38; H7 -2.45 0.72 2.38; Co(s) -0.12 1.47 0.12; Si(s) -0.77 -0.92 0.03"}}, "run_times": ["a search for a fragment's poses with the learned potential PET-MAD (97 atoms): 282 s on 16 vCPUs (AMD EPYC).", "a search for a step's saddles with the learned potential PET-MAD (97 atoms): 1,602 s on 16 vCPUs (AMD EPYC).", "rev-vdW-DF2 search for a saddle and its ends in our DFT code, with the learned potential PET-MAD choosing the steps (97 atoms): 542 s on 16 vCPUs (Intel Xeon).", "rev-vdW-DF2 relaxation of a slab in our DFT code (90 atoms): 25 s on 16 vCPUs (AMD EPYC).", "rev-vdW-DF2 single point on a slab in our DFT code, with a search for lower electronic states, 3 runs (90 to 97 atoms): 59 to 470 s each on 16 vCPUs (AMD EPYC, Intel Xeon).", "r²SCAN+rVV10 single point on a slab in our DFT code, with a search for lower electronic states, 2 runs (90 to 97 atoms): 132 to 301 s each on 16 vCPUs (AMD EPYC, Intel Xeon).", "optB88-vdW single point on a slab in our DFT code, with a search for lower electronic states, 2 runs (90 to 97 atoms): 120 to 154 s each on 16 vCPUs (Intel Xeon).", "RPBE single point on a slab in our DFT code, with a search for lower electronic states, 2 runs (90 to 97 atoms): 38 to 47 s each on 16 vCPUs (AMD EPYC, Intel Xeon).", "searches for saddles and their ends with a learned potential, and not DFT (97 atoms): 21 s on one shared H100.", "rev-vdW-DF2 force constants of an adsorbate by finite differences in our DFT code, 2 runs (97 atoms): 383 to 406 s each on 16 vCPUs (AMD EPYC, Intel Xeon)."]}